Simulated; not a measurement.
{"formula": "LiEuBr4", "space_group": "I4_1/a", "property": "orbital make-up of the electronic states", "method": {"name": "r²SCAN+rVV10, with Löwdin's projections of the states", "program": "our DFT code", "known_error": "In our tests on 61 crystals, our DFT code and VASP agreed within 0.05 eV on a centre and 1 point on a share nine times in ten, but another choice of orbitals often changes a share by 10 to 60% of itself, and typically moves a centre by 0.1 eV, or by 0.3 for an early metal's d and 0.7 for a metal's p."}, "notes": ["Our DFT code projects the states on free atoms' orbitals, made orthogonal by Löwdin's method, and our own script averages over energy, so counts and shares are approximate.", "A shell's centre is the mean energy of the middle 80% of its filled states, over all its element's atoms, and its marks are the means around their 10% and 90% points. Its count includes its share of the bonds, so a formally empty shell has one too.", "Energies are from the Fermi level, and states are counted down to −12 eV, or −17 for Eu 5d and Br 4p. A shell may have gaps between its marks, so its centre is a mean and needn't be a level. Weight in a distant band can pull a mark far out, and the centre too.", "Densities of states are of both spins, and are converged to about 5%, except beside narrow peaks and in dips. Those at the Fermi level are averaged over about 0.1 eV, so beside a steep edge they take in its tail.", "The rest of the states lies in shells that aren't named, such as most elements' outer s, or in no orbital, as between the atoms. Most metals' empty p shells aren't projected on, so their neighbours' counts and shares take in part of that weight.", "The d shell of Eu is wide enough to take in part of the neighbours' states, so its weight in the filled states and at the Fermi level can be too high.", "These states are calculated without spin–orbit coupling, which would split Br 4p and Eu 4f.", "The remaining notes are on the crystal's structure and ground state.", "r²SCAN can make the volume of a compound of divalent Eu 5% too small. It also binds trivalent Eu too weakly, by about 0.6 eV for each Eu atom beyond its usual error, in our test against measurement."], "caution": "The crystal's structure or ground state is in some doubt; see the notes after the results.", "values": {"filled_shells": {"Eu 5d": {"electrons_per_atom": 1.6, "centre_eV": null, "lower_mark_eV": null, "upper_mark_eV": -0.9}, "Eu 4f": {"electrons_per_atom": 6.4, "centre_eV": -0.96, "lower_mark_eV": -1.4, "upper_mark_eV": -0.5}, "Br 4p": {"electrons_per_atom": 5.4, "centre_eV": -1.59, "lower_mark_eV": -2.9, "upper_mark_eV": -0.4}}, "states_at_the_fermi_level_per_eV_per_atom": 0.61, "mean_states_per_eV_per_atom_in_ranges_from_the_fermi_level": {"−1.5 to 0 eV": 1.92, "−0.3 to 0 eV": 1.14, "0 to 0.3 eV": 0.56, "0 to 1.5 eV": 0.11}, "shares_at_the_fermi_level_percent": {"Br 4p": 54, "Eu 4f": 44, "Eu 5d": 1, "the rest": 1}, "states_at_the_fermi_level_per_eV_per_atom_of_its_element": {"Eu 5d": 0.039, "Eu 4f": 1.6, "Br 4p": 0.5}}, "structure": {"origin_choice": 2, "cell": {"a": 6.918, "c": 13.931}, "sites": [["Li", "4a", 0, 0.25, 0.125], ["Eu", "4b", 0, 0.25, 0.625], ["Br", "16f", 0.1717, 0.024, 0.7916]], "relaxed_in": "r²SCAN+rVV10", "starting_structure": "a calculated one, made by putting other elements into a structure from the Materials Project or the Crystallography Open Database and relaxing it with the learned potential PET-OMat"}, "ground_state": {"method": "r²SCAN+rVV10", "program": "our DFT code", "energy_above_hull_meV_per_atom": 32, "magnetic_order": "ferromagnetic"}, "notes_on_the_results": {"notes": ["Part of Eu 5d lies far down, among the s bands, which pull its lower mark down to −13.7 eV, and can pull its centre too, which comes out at −4.13 eV, so neither is given as a value.", "Within 1.5 eV of the Fermi level the density of states, per eV and atom and averaged over about 0.1 eV, is highest (3.06) at −1.20 eV. It stays above half of that from −1.38 to −0.48 eV. Within 1.5 eV of the Fermi level it is lowest (0.000) at the upper end of that range.", "The remaining notes are on the crystal's structure and ground state.", "Its Eu has a moment of about 6 μB, which marks it as trivalent, or nearly so. The real trivalent ion has no moment in its ground state, since its orbital moment, which is left out here, cancels its spin. r²SCAN+rVV10 also puts its one empty majority-spin 4f level at or just above the Fermi level, which closes any real gap or makes it far too narrow.", "r²SCAN puts europium's filled 4f states too high, which often closes a gap, and then makes its magnetic order unreliable. In that functional the crystal's electrons nearly fill whole bands, so the real one may well be a semiconductor.", "r²SCAN+rVV10 can choose the wrong magnetic order in a metal."]}, "run_times": {"this_property": ["Our DFT code, r²SCAN+rVV10 single point with density of states (12 atoms, 6×6×6 k-mesh, 11×11×11 k-mesh for the density of states, spin-polarised): 2.2 min on 16 vCPUs (Intel Xeon)."]}}